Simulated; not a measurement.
{"series": "Loss of X from Si(NMe2)X3 as a radical, in the gas", "what_changes": "the ligand X", "about": "These values are gathered from the members' own records, and the series may have further members that aren't given here. A pair of members is compared in the methods that have both. The methods disagree on it if two put it in opposite orders, each by more than any stated margin, and it's otherwise too close to tell if one is within that margin. Signs are counted likewise. A percentage is null where the mean size is within the margin. Agreement between methods doesn't show that they're right.", "quantities": [{"quantity": "the reaction's enthalpy at 298 K, in kJ/mol", "methods_and_checks": ["Single points, in Gaussian bases, on PBE0-D3(BJ) structures, with shared vibrational and spin–orbit terms. CCSD(T) is in a triple-zeta basis, with MP2's correction to quadruple zeta. A member may never have been made. The check that follows covers only the members that are marked as within it. On 36 measured main-group bond enthalpies (nearly all to H, halogens or alkyls, and none of them to Ga or In), ωB97M-V is off by a mean of 10 kJ/mol (3.1%), and passes the marks that were set beforehand."], "members": [{"member": "SiH3(NMe2) (X = H)", "note": "It's within the check.", "ωB97M-V": 374.4, "PBE0-D3(BJ)": 351.0, "r²SCAN-D4": 351.1, "ωB97M(2)": 374.4, "CCSD(T)": 373.1}, {"member": "SiMe3(NMe2) (X = Me)", "note": "It's within the check.", "ωB97M-V": 386.5, "PBE0-D3(BJ)": 363.5, "r²SCAN-D4": 346.2, "ωB97M(2)": 384.1, "CCSD(T)": 375.5}, {"member": "SiF3(NMe2) (X = F)", "note": "It's within the check.", "ωB97M-V": 679.0, "PBE0-D3(BJ)": 650.2, "r²SCAN-D4": 658.3, "ωB97M(2)": 674.5, "CCSD(T)": 682.5}, {"member": "SiCl3(NMe2) (X = Cl)", "note": "It's within the check.", "ωB97M-V": 468.8, "PBE0-D3(BJ)": 449.3, "r²SCAN-D4": 446.2, "ωB97M(2)": 464.5, "CCSD(T)": 458.1}, {"member": "Si(NH2)3(NMe2) (X = NH2, amido)", "ωB97M-V": 478.1, "PBE0-D3(BJ)": 450.2, "r²SCAN-D4": 439.3, "ωB97M(2)": 477.3, "CCSD(T)": 470.8}, {"member": "Si(NMe2)(OH)3 (X = OH, hydroxo)", "ωB97M-V": 567.8, "PBE0-D3(BJ)": 538.9, "r²SCAN-D4": 536.5, "ωB97M(2)": 565.7, "CCSD(T)": 565.9}, {"member": "Si(NMe2)(OMe)3 (X = OMe, methoxo)", "ωB97M-V": 513.3, "PBE0-D3(BJ)": 479.7, "r²SCAN-D4": 472.9, "ωB97M(2)": 512.8, "CCSD(T)": 517.5}, {"member": "Si(NMe2)(OiPr)3 (X = OiPr, isopropoxo)", "ωB97M-V": 528.7, "PBE0-D3(BJ)": 492.8, "r²SCAN-D4": 485.3, "ωB97M(2)": 525.5, "CCSD(T)": 529.3}], "agreement": {"margin": 4.0, "all methods": {"on_each_member's_sign": {"agree": 8, "disagree": 0}, "on_each_pair's_order": {"agree": 26, "disagree": 2}}, "PBE0-D3(BJ) against ωB97M-V": {"on_each_member's_sign": {"agree": 8, "disagree": 0}, "on_each_pair's_order": {"agree": 27, "disagree": 0, "too_close_to_tell": 1}, "mean_difference": -27.6, "mean_absolute_difference_as_percent_of_the_mean_size": 5.5, "mean_absolute_difference_in_changes_between_members_as_percent_of_their_mean_size": 5.7}, "r²SCAN-D4 against ωB97M-V": {"on_each_member's_sign": {"agree": 8, "disagree": 0}, "on_each_pair's_order": {"agree": 26, "disagree": 2}, "mean_difference": -32.6, "mean_absolute_difference_as_percent_of_the_mean_size": 6.5, "mean_absolute_difference_in_changes_between_members_as_percent_of_their_mean_size": 9.4}, "ωB97M(2) against ωB97M-V": {"on_each_member's_sign": {"agree": 8, "disagree": 0}, "on_each_pair's_order": {"agree": 28, "disagree": 0}, "mean_difference": -2.22, "mean_absolute_difference_as_percent_of_the_mean_size": 0.4, "mean_absolute_difference_in_changes_between_members_as_percent_of_their_mean_size": 1.8}, "CCSD(T) against ωB97M-V": {"on_each_member's_sign": {"agree": 8, "disagree": 0}, "on_each_pair's_order": {"agree": 27, "disagree": 0, "too_close_to_tell": 1}, "mean_difference": -2.99, "mean_absolute_difference_as_percent_of_the_mean_size": 1.0, "mean_absolute_difference_in_changes_between_members_as_percent_of_their_mean_size": 6.2}}}, {"quantity": "the length of the bond that breaks, in Å", "methods_and_checks": ["Relaxed in PBE0-D3(BJ), in the DFT code. On 33 measured gas-phase bond lengths, PBE0-D3(BJ) is off by a mean of 0.009 Å (0.5%), and passes the marks that were set beforehand."], "members": [{"member": "SiH3(NMe2) (X = H)", "PBE0-D3(BJ)": 1.497}, {"member": "SiMe3(NMe2) (X = Me)", "PBE0-D3(BJ)": 1.878}, {"member": "SiF3(NMe2) (X = F)", "PBE0-D3(BJ)": 1.581}, {"member": "SiCl3(NMe2) (X = Cl)", "PBE0-D3(BJ)": 2.049}, {"member": "Si(NH2)3(NMe2) (X = NH2, amido)", "PBE0-D3(BJ)": 1.721}, {"member": "Si(NMe2)(OH)3 (X = OH, hydroxo)", "PBE0-D3(BJ)": 1.644}, {"member": "Si(NMe2)(OMe)3 (X = OMe, methoxo)", "PBE0-D3(BJ)": 1.637}, {"member": "Si(NMe2)(OiPr)3 (X = OiPr, isopropoxo)", "PBE0-D3(BJ)": 1.635}]}]}